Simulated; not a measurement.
{"formula": "SrMg2Pd3", "space_group": "P6/mmm", "property": "Bader charges", "method": {"name": "r²SCAN, with Bader's analysis of the density", "program": "our DFT code", "known_error": "In our tests on over 100 crystals, our DFT code's and VASP's mean charges of an element differed by 0.01 e in the median, and by about 0.3 e at most, in perchlorates, where our DFT code's match a calculation with all the electrons."}, "notes": ["A Bader charge is not an oxidation state: in a salt it's usually smaller, and in an alloy it also counts how the atoms share the space.", "Our own script averages the atoms' charges, and gives any maximum of the density on a bond between two like atoms of a non-metal or metalloid to those atoms.", "Electrons between the atoms, as in an electride, count as an atom's unless the density has a maximum there."], "structure": {"cell": {"a": 5.828, "c": 4.066}, "sites": [["Sr", "1a", 0, 0, 0], ["Mg", "2c", "1/3", "2/3", 0], ["Pd", "3g", 0.5, 0, 0.5]], "relaxed_in": "r²SCAN", "starting_structure": "a calculated one from the Alexandria database"}, "values": {"mean_charges_e": {"Sr": 1.37, "Mg": 1.48, "Pd": -1.45}, "mean_basin_volumes_Å3": {"Sr": 20.2, "Mg": 6.5, "Pd": 28.8}}, "ground_state": {"method": "r²SCAN", "program": "our DFT code", "energy_above_hull_meV_per_atom": 74, "magnetic_order": "none"}, "run_times": {"this_property": ["Our DFT code, r²SCAN single point with Bader charges (6 atoms, 972 k-points): 17 s on 4 vCPUs (Intel Xeon)."]}}